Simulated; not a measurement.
{"subject": "Diffusion of one Cl adatom on bare anatase TiO₂(101)", "series": ["Adatoms on bare anatase TiO₂(101), in which the adatom changes", "Cl adatoms on bare faces of compounds and semiconductors, in which the substrate changes"], "substrate": "The cell has Ti₄₈O₉₆ and one adatom, in 11.33 × 10.25 Å at 90°, and is 28.3 Å high. The slab was cut from the bulk crystal, with 4 corrugated layers, of which the lowest is held. Its back is bare. Its lattice constants are r²SCAN+rVV10's. The clean slab was relaxed in each semilocal method, also from one random shake, which found nothing lower by over 0.02 eV.", "method": {"r²SCAN+rVV10": "Plane-wave PAW in the DFT code, with a cutoff of 570 eV (the middle of a smooth one), 2 × 2 k-points shifted off Γ, Gaussian smearing of 0.01 eV extrapolated to zero, and a dipole correction. Spin is collinear, with a free moment. Each site and saddle is converged to 0.03 eV/Å on DFT's own forces, and each saddle's DFT curvature along its path is negative or nearly zero, unless a doubt says otherwise. Forces had an SCF tolerance of 1e-6 eV an atom, which is looser than the default. Each energy had the default, and the program's search for lower electronic states.", "rev-vdW-DF2": "Converged in the same way in the same cell, with a cutoff of 510 eV. Its points began at r²SCAN+rVV10's, and it had no search of its own for other sites or paths.", "PBEsol": "Converged in the same way in the same cell, with a cutoff of 510 eV. Its points began at r²SCAN+rVV10's, and it had no search of its own for other sites or paths.", "HSE06+D3(BJ)": "Single points on r²SCAN+rVV10's structures, at 510 eV, with the search for lower electronic states. D3 has its published weights, under which its coefficients can jump along a path, so the barriers are HSE06's without it. Only each route's highest saddle was repeated.", "search": "The learned potential PET-MAD-S v1.6.0, corrected to this case's 321 r²SCAN+rVV10 points, proposed the structures. From 14 unlike places it found 11 sites and traced 8 paths between sites. Exchange with the surface's atoms isn't covered. Every energy here is DFT's, but which sites a saddle joins, and the stability of each point in other directions, rest on that corrected potential. Its last rounds also let routes stop at minima beneath the surface that lie above the lowest site, and those then count among its sites.", "left_out": "The energies have no zero-point or thermal part, and no spin–orbit coupling. The cell is neutral, and the surface has no defects but those named."}, "known_errors": ["Against 87 measured barriers on flat faces, mostly of metals, r²SCAN+rVV10's median error is 26% (0.08 eV), more often too high than too low, which misses our mark of 20%. Between cases that share an adatom or a substrate and differ by over 0.1 eV, it has the right order in 169 of 186 pairs, with a mean error of 47% of the mean difference. The measurements have errors too, and those of different laboratories sometimes differ severalfold. Only 9 of them aren't on metals (Ge(001), Si(001), TiO2(110), graphene), and there the median error is 31% (0.09 eV), or 26% in PBEsol.", "Against 26 measured adsorption energies of metal atoms, nearly all on metals, r²SCAN+rVV10's median error is 26% (0.53 eV; always guessing the measured median gives 15%), and it binds too strongly in 21. That misses our mark of 10%.", "A harder search from other starts, begun on another potential, was made for 19 random cases of this sort (4 slower ones, on the less symmetric faces above all, had not ended, and may do worse). It changed 1 of 18 barriers by over 0.03 eV (+0.12 eV), and 3 more had a value in only one of the searches. Rearranged structures are only met by chance, and it met one over 0.1 eV below the usual search's lowest in 4 of those cases. In one its lowest site was 0.1 eV (3%) lower.", "Thicker or wider slabs of this sort weren't tried with an adatom."], "meanings": "An adsorption energy is from the clean slab and the free atom, and is negative where the atom binds. A barrier for hopping is the highest saddle on the lowest route that was found from the adatom's lowest site to a copy of it, less that site's energy. A structure counts as rearranged, and not as a site, if an atom of the slab has left its place, or if the adatom lies over 2 Å below where it would touch the slab from above (by covalent radii).", "doubts": ["Some of these results are doubtful; see the notes after them."], "energies_eV": {"barrier for hopping, in the easiest direction": {"r²SCAN+rVV10": 0.15, "rev-vdW-DF2": 0.169, "PBEsol": 0.165, "HSE06": 0.166}, "barrier for hopping, in any other direction": {"r²SCAN+rVV10": 0.312, "rev-vdW-DF2": 0.293, "PBEsol": 0.322, "HSE06": 0.17}, "adsorption energy": {"r²SCAN+rVV10": -0.699, "rev-vdW-DF2": -0.719, "PBEsol": -0.745, "HSE06+D3(BJ)": -0.559}}, "agreement_between_methods": ["The barrier for hopping spans 0.019 eV among these 4 methods, or 12% of their mean size.", "The adsorption energy spans 0.186 eV among these 4 methods, or 27% of their mean size.", "In HSE06 the saddle that is given here for another direction is the lower one, so there it gives the easiest direction's barrier.", "They agree on the sign of each energy that more than one of them gives."], "rates_per_second": {"about": "At 25, 100, 250 and 400 °C, for crossing one copy of that saddle from the site that its barrier counts from, by transition-state theory with no tunnelling or recrossing. Every method takes r²SCAN+rVV10's prefactors, which treat the adatom alone, on a held slab, as a quantum harmonic oscillator. The prefactors haven't been checked against measurements, and an error of 0.1 eV in a barrier changes a rate 49-fold at 25 °C and 5.6-fold at 400 °C.", "hopping, in the easiest direction": {"prefactor": "3.2e12, 3.2e12, 3.2e12, 3.2e12 (from vibrations of 2.6, 3.7 and 6.0 THz at the site, and 3.1 and 5.9 THz across the saddle)", "note": "The barrier is under 3 kT from 400 °C in r²SCAN+rVV10, rev-vdW-DF2, PBEsol and HSE06. The motion is then no longer by separate hops, and the rate is only a scale.", "r²SCAN+rVV10": "9.4e9, 3.0e10, 1.1e11, 2.4e11", "rev-vdW-DF2": "4.5e9, 1.7e10, 7.5e10, 1.7e11", "PBEsol": "5.2e9, 1.9e10, 8.2e10, 1.9e11", "HSE06": "5.0e9, 1.8e10, 8.1e10, 1.8e11", "fastest_over_slowest": "2.1, 1.8, 1.5, 1.4"}, "hopping, in any other direction": {"prefactor": "1.3e13, 1.3e13, 1.3e13, 1.3e13 (from vibrations of 2.6, 3.7 and 6.0 THz at the site, and 1.2 and 3.9 THz across the saddle)", "note": "The barrier is under 3 kT from 400 °C in HSE06. The motion is then no longer by separate hops, and the rate is only a scale.", "r²SCAN+rVV10": "6.9e7, 7.8e8, 1.2e10, 5.8e10", "rev-vdW-DF2": "1.4e8, 1.4e9, 1.9e10, 8.0e10", "PBEsol": "4.7e7, 5.7e8, 1.0e10, 4.9e10", "HSE06": "1.7e10, 6.5e10, 2.9e11, 6.7e11", "fastest_over_slowest": "3.7e2, 1.1e2, 29, 14"}}, "routes_in_r²SCAN+rVV10": {"barrier for hopping, in the easiest direction": "The route runs along [010]. On the corrected potential the route has 3 moves, of 2.0, 1.3 and 1.2 Å, and advances by (3.8, 0.0) Å.", "barrier for hopping, in any other direction": "The route runs across [010]. On the corrected potential the route has 4 moves, of 1.2, 1.8, 2.0 and 1.1 Å, and advances by (-1.9, 5.1) Å."}, "sites_and_saddles_in_r²SCAN+rVV10": {"lowest site": {"nearest_neighbours_A": "1 O at 2.39, 1 Ti at 2.53", "height_over_the_clean_slab's_outermost_atom_A": 1.45, "most_displaced_atom_of_the_slab": "Ti, by 0.16 Å", "adatom's_Bader_charge_e": -0.23, "adatom's_Hirshfeld_moment_muB": 0.61, "cell's_moment_muB": 1.0, "highest_filled_and_lowest_empty_level_at_the_sampled_k_points_from_the_vacuum_eV": {"r²SCAN+rVV10": [-7.91, -6.56], "HSE06+D3(BJ)": [-8.59, -6.12]}, "atoms_around_the_adatom_A": "Cl 0.00 0.00 0.00; O -1.02 0.37 -2.13; Ti 0.94 0.86 -2.19; O 0.97 2.51 -1.43; O 0.87 -1.10 -2.88; O -1.02 -2.70 -1.48; Ti -1.00 -1.54 -2.89; O 2.78 0.33 -2.09; Ti -2.96 0.85 -2.31; O -2.92 2.44 -1.44; O 2.76 -2.68 -1.46"}, "saddle of the hop in the easiest direction": {"energy_over_the_lowest_site_eV": 0.15, "nearest_neighbours_A": "1 O at 2.33, 2 Ti at 2.97, 1 O at 3.19, 1 Ti at 3.23", "height_over_the_clean_slab's_outermost_atom_A": 1.3, "most_displaced_atom_of_the_slab": "O, by 0.38 Å", "adatom's_Bader_charge_e": -0.29, "adatom's_Hirshfeld_moment_muB": 0.58, "cell's_moment_muB": 1.0, "highest_filled_and_lowest_empty_level_at_the_sampled_k_points_from_the_vacuum_eV": {"r²SCAN+rVV10": [-7.9, -6.07], "HSE06+D3(BJ)": [-8.63, -5.6]}, "adatom's_rough_share_of_the_motion_along_the_path": 0.89, "atoms_around_the_adatom_A": "Cl 0.00 0.00 0.00; O 0.00 0.30 -2.31; Ti -1.94 0.69 -2.14; Ti 1.94 0.69 -2.14; O 0.00 -2.90 -1.33; Ti 0.00 -1.72 -2.74; O 1.91 2.30 -1.30; O -1.91 2.30 -1.30; O -1.88 -1.30 -2.64; O 1.88 -1.30 -2.64"}, "saddle of the hop in another direction": {"energy_over_the_lowest_site_eV": 0.312, "nearest_neighbours_A": "1 O at 2.38, 1 O at 3.51, 1 Ti at 3.53, 1 O at 3.56, 1 Ti at 3.93", "height_over_the_clean_slab's_outermost_atom_A": 2.13, "most_displaced_atom_of_the_slab": "Ti, by 0.05 Å", "adatom's_Bader_charge_e": -0.13, "adatom's_Hirshfeld_moment_muB": 0.79, "cell's_moment_muB": 1.0, "highest_filled_and_lowest_empty_level_at_the_sampled_k_points_from_the_vacuum_eV": {"r²SCAN+rVV10": [-7.62, -5.98], "HSE06+D3(BJ)": [-8.35, -5.5]}, "adatom's_rough_share_of_the_motion_along_the_path": 0.99, "atoms_around_the_adatom_A": "Cl 0.00 0.00 0.00; O 1.04 0.10 -2.14; O -2.78 0.09 -2.13; Ti 1.02 -1.52 -3.01; O -0.87 -2.01 -2.80; Ti 1.01 1.30 -3.57; O -0.87 1.65 -3.53"}, "other site 1": {"energy_over_the_lowest_site_eV": 0.12, "nearest_neighbours_A": "1 Ti at 2.51", "height_over_the_clean_slab's_outermost_atom_A": 1.27, "most_displaced_atom_of_the_slab": "O, by 0.15 Å", "adatom's_Bader_charge_e": -0.25, "adatom's_Hirshfeld_moment_muB": 0.6, "cell's_moment_muB": 1.0, "highest_filled_and_lowest_empty_level_at_the_sampled_k_points_from_the_vacuum_eV": {"r²SCAN+rVV10": [-7.92, -6.94]}, "atoms_around_the_adatom_A": "Cl 0.00 0.00 0.00; Ti 0.00 1.48 -2.03; O 0.00 -0.55 -2.55; O -1.93 0.98 -2.07; O 1.93 0.98 -2.07; O -1.97 -2.08 -1.29; O 1.97 -2.07 -1.29; O 0.00 3.09 -1.23; Ti -1.95 -0.89 -2.70; Ti 1.95 -0.89 -2.70"}}, "clean_surface": {"band_edges_on_a_Γ_centred_2x2_mesh_from_the_vacuum_eV": {"r²SCAN+rVV10": [-7.74, -4.99], "HSE06+D3(BJ)": [-8.47, -4.58]}, "the_same_at_the_k_points_of_the_adatom's_runs,_which_can_miss_the_edges": {"r²SCAN+rVV10": [-7.77, -4.86], "HSE06+D3(BJ)": [-8.5, -4.44]}}, "free_atom": {"moment_muB": {"r²SCAN+rVV10": 1.0, "rev-vdW-DF2": 1.0, "PBEsol": 1.0, "HSE06+D3(BJ)": 1.0}}, "notes_on_the_results": {"doubts": ["The search in r²SCAN+rVV10 ended with a site or path that DFT hadn't converged and that might change a barrier."]}, "run_times": ["r²SCAN+rVV10 relaxation of a clean slab (144 atoms): 575 s on 16 vCPUs (Intel Xeon).", "search for sites and paths on the learned potential PET-MAD-S v1.6.0 (145 atoms): 812 s on 16 vCPUs (AMD EPYC).", "r²SCAN+rVV10 single points that steer the search in the DFT code, 16 runs (145 atoms): 162 to 989 s each on 16 vCPUs (AMD EPYC, AMD EPYC 9755, Intel Xeon, Intel Xeon 6975P-C).", "search for sites and paths on the learned potential PET-MAD-S v1.6.0, corrected to the DFT points so far, 25 runs (145 atoms): 907 to 6,926 s each on 16 vCPUs (AMD EPYC, Intel Xeon).", "r²SCAN+rVV10 points that settle a minimum, and its search for lower states, in the DFT code, 3 runs (145 atoms): 1,017 to 2,214 s each on 16 vCPUs (AMD EPYC, Intel Xeon).", "r²SCAN+rVV10 points that settle a saddle, and its search for lower states, in the DFT code, 6 runs (145 atoms): 737 to 3,661 s each on 16 vCPUs (Intel Xeon).", "r²SCAN+rVV10 points that settle a saddle, and its search for lower states, in the DFT code, 29 runs (145 atoms): 54 to 365 s each on one H100.", "r²SCAN+rVV10 single points that steer the search in the DFT code, 4 runs (145 atoms): 12 to 17 s each on one H100.", "r²SCAN+rVV10 points that settle a minimum, and its search for lower states, in the DFT code, 5 runs (145 atoms): 84 to 172 s each on one H100.", "r²SCAN+rVV10 single point of a clean slab, with the search for lower states, in the DFT code (144 atoms): 631 s on 16 vCPUs (Intel Xeon).", "r²SCAN+rVV10 states of a free atom in the DFT code (1 atoms): 914 s on 8 vCPUs (Intel Xeon).", "r²SCAN+rVV10 single point of a clean slab, for its band edges, in the DFT code (144 atoms): 10 s on one H200.", "r²SCAN+rVV10 single points for the adatom's vibrations in the DFT code, 3 runs (145 atoms): 32 to 33 s each on one H100.", "rev-vdW-DF2 relaxation of a clean slab, 2 runs (144 atoms): 95 to 493 s each on 16 vCPUs (AMD EPYC 9755, Intel Xeon).", "rev-vdW-DF2 single point of a clean slab, with the search for lower states, in the DFT code (144 atoms): 409 s on 16 vCPUs (Intel Xeon).", "rev-vdW-DF2 states of a free atom in the DFT code (1 atoms): 149 s on 8 vCPUs (AMD EPYC).", "rev-vdW-DF2 points that settle a minimum, and its search for lower states, in the DFT code, 2 runs (145 atoms): 87 to 157 s each on one H100.", "rev-vdW-DF2 points that settle a saddle, and its search for lower states, in the DFT code, 3 runs (145 atoms): 79 to 103 s each on one H100.", "PBEsol relaxation of a clean slab, 2 runs (144 atoms): 51 to 389 s each on 16 vCPUs (AMD EPYC 9755).", "PBEsol single point of a clean slab, with the search for lower states, in the DFT code (144 atoms): 182 s on 16 vCPUs (Intel Xeon 6975P-C).", "PBEsol states of a free atom in the DFT code (1 atoms): 95 s on 8 vCPUs (Intel Xeon).", "PBEsol points that settle a minimum, and its search for lower states, in the DFT code, 2 runs (145 atoms): 54 to 55 s each on one H100.", "PBEsol points that settle a saddle, and its search for lower states, in the DFT code, 3 runs (145 atoms): 88 to 124 s each on one H100.", "HSE06+D3(BJ) single point of a clean slab, with the search for lower states, in the DFT code (144 atoms): 79 s on one H100.", "HSE06+D3(BJ) states of a free atom in the DFT code (1 atoms): 145 s on 8 vCPUs (Intel Xeon).", "HSE06+D3(BJ) single point of a clean slab, for its band edges, in the DFT code (144 atoms): 15 s on one H100.", "HSE06+D3(BJ) single points, with the search for lower states, in the DFT code (145 atoms): 230 s on one H100."]}